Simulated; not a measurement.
{"formula": "BiMg2MnO6", "space_group": "R3", "property": "surface energy and band edges", "of": {"face": "(1 0 -1 4)", "terminations": ["half a plane of O, with O at 0.66 Å and O at 0.75 Å beneath it as cut", "half a plane of O, with O at 0.26 Å and O at 0.88 Å beneath it as cut"]}, "method": {"name": "r²SCAN on a slab", "program": "dft"}, "notes": ["The cut leaves half of one plane on each side, and a face that ends in a whole plane can have very different values.", "The cut breaks 10.1 Mg–O (2.01 to 2.17 Å), 6.3 Bi–O (2.16 to 2.36 Å) and 3.8 Mn–O (1.95 Å) bonds per nm², for the two new faces together.", "The slab's two sides differ, so its energy and stress are their means, and any pair of numbers is in the order of the terminations.", "The slab is bare and stoichiometric. A learned potential (PET-OMat) chose its cut.", "The values leave out spin–orbit coupling.", "The remaining notes are on the crystal's structure and ground state.", "r²SCAN can choose the wrong magnetic order, or give one to a crystal that really has none."], "caution": "Some of these results are doubtful; see the notes after them.", "structure": {"cell": {"a": 5.214, "c": 14.019}, "sites": [["Bi", "3a", 0, 0, 0], ["Mg", "3a", 0, 0, 0.2105], ["Mg", "3a", 0, 0, 0.7215], ["Mn", "3a", 0, 0, 0.5149], ["O", "9b", -0.0039, 0.6409, 0.7842], ["O", "9b", 0.0679, 0.3751, 0.2739]], "relaxed_in": "r²SCAN", "starting_structure": "a calculated one from the Alexandria database", "slab": {"atoms": 120, "thickness_A": 16.6, "surface_cell": {"a": 5.21, "b": 15.24, "gamma": 90.0}}}, "values": {"mean_surface_energy_J_per_m2": null, "ionisation_energy_eV": null, "electron_affinity_eV": null}, "ground_state": {"method": "r²SCAN", "program": "dft", "energy_above_hull_meV_per_atom": 104, "magnetic_order": "ferromagnetic"}, "notes_on_the_results": {"notes": ["As cut, the slab seems to have an electric field inside, from a polar cut or from charge that passes between its sides, and it wasn't relaxed. Another termination of this face needn't have one. Such a field tilts a slab's levels, and makes its energy depend on its thickness. So its figures are unreliable, and none is given as a value.", "In r²SCAN+U (U = 1.7 eV on Mn) the crystal has a gap of 0.09 eV. Here it's relaxed and cut without the U, which our slabs keep only for closed shells, or for magnets with a clear gap. The slab's d or f electrons may still have settled in other orbitals than the crystal's, which isn't checked directly.", "The remaining notes are on the crystal's structure and ground state.", "Without a U, the gap in r²SCAN of a compound with moments on an open d shell can be several times too narrow."], "on_the_method": {"known_error": "None applies, since it gives no value."}}, "run_times": {"this_property": ["The learned potential PET-OMat, first guess at the structure, which DFT may not use (10 atoms): 9 s on 4 vCPUs (AMD EPYC).", "The learned potential PET-OMat, screening and relaxations of candidate slabs, 4 runs (at most 96 atoms): from 45 s (1 face) to 3.5 min (14 faces) on 16 vCPUs, summing to 7.2 min.", "r²SCAN single point, 25 runs (spin-polarised): from 18 s (30 atoms, 16 k-points, cell with vacuum) to 23 min (120 atoms, 44 k-points, cell with vacuum) on 16 vCPUs (Intel Xeon), summing to 1.9 h.", "r²SCAN single point, 4 runs (10 atoms, spin-polarised): from 95 s (288 k-points) to 1.9 min (360 k-points) on 4 vCPUs (Intel Xeon), summing to 7.2 min.", "r²SCAN relaxation in a fixed cell, 9 runs (spin-polarised, cell with vacuum): from 25 s (30 atoms, 25 k-points, 7 steps) to 19 min (80 atoms, 28 k-points, 9 steps) on 16 vCPUs (Intel Xeon), summing to 37 min.", "HSE06 single point with band energies, 2 runs (10 atoms, 4×4×4 k-mesh, bands at 2 k-points, spin-polarised): 37 to 53 s each on 16 vCPUs (Intel Xeon).", "PBEsol+U single point, 6 runs (10 atoms, 25 k-points, spin-polarised): 6 to 19 s each on 4 vCPUs (Intel Xeon), summing to 70 s.", "PBEsol+U search for the lowest filling of the orbitals (10 atoms, 25 k-points, spin-polarised, light settings): 4 s on 4 vCPUs (Intel Xeon).", "r²SCAN single point with band energies, 2 runs (10 atoms, bands at 1 k-point, spin-polarised): 17 s (4×4×4 k-mesh) and 30 s (196 k-points) on 4 vCPUs (Intel Xeon).", "r²SCAN single point with band energies (50 atoms, 110 k-points, bands at 38 k-points, spin-polarised, cell with vacuum): 10 min on 16 vCPUs (Intel Xeon).", "HSE06 single point, 3 runs (spin-polarised, cell with vacuum): from 99 s (30 atoms, 16 k-points) to 7.2 min (50 atoms, 12 k-points) on 16 vCPUs, summing to 13 min.", "Together these used 50 vCPU-hours.", "These runs were for 5 cuts of its faces together."]}}